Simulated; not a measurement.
{"material": "amorphous SiO₂/largely crystalline HfO₂ with an oxide layer of 75% Ti and 25% Mg", "family": "dipole layers between amorphous silica and largely crystalline hafnia", "design": {"dopant": "Mg", "codopant": "Ti", "share": 75}, "added_cations_1e14_per_cm2": {"Mg": 1.81, "Ti": 5.44}, "method": "Learned potentials made this structure. NEP89 quenched the two films, and PET-MAD relaxed them, and then, with every mass set to 25 u, melted the middle of the stack at 5000 K, held it at 3200 K for 4.5 ps, cooled it to 1400 K in 9 ps and then to 100 K, and relaxed it. r²SCAN at 500 eV (PAW, Γ point, dipole correction) then relaxed it for up to 12 steps, towards 0.12 eV/Å. Atoms tagged 0 stayed where the potentials put them, and those tagged 2 moved as one body. The undoped stacks' and crystalline oxides' values were calculated beforehand in the DFT code, with the same PAW files. A threshold shift is the vacuum step of a blank, which is the same stack with a layer of HfO₂, less this stack's.", "check_against_measurements": "This method missed its check: for six elements, differences between mean shifts were 0.32 V off, where 0.25 was allowed and predicting no change gives 0.44. That supports a large change's direction, and not its size. The other quantities are unchecked. Measured with Ti alone, in other stacks: about +0.25 V for 1 nm of its oxide (Maeng et al., Applied Physics Letters 96, 082905, 2010).", "limits": "There is no silicon channel, gate metal or fixed charge, and the layer was put at the interface by hand. The potentials have no explicit long-range electrostatics. PET-MAD's energies favour large dipoles more than r²SCAN's do, so it probably exaggerates differences between layers. The slab's free faces can set its gap. The melt's height is fixed by an assumed volume for each oxide, which the added thickness mostly repeats.", "note": "This is one small glass. Its step scatters from glass to glass by 0.6 to 1.2 V, depending on the layer, so only the mean of many is a prediction. A state's shares are as the DFT code divides it among the atoms, and another division would give other shares.", "zero_of_the_shifts": "The blank only adds HfO₂ to HfO₂, which should shift nothing, yet its vacuum step lies 0.26 ± 0.05 V from that of the stack with no layer, for an unknown cause. So the zero of these shifts is unsure by about that much, and those from the blank were mostly more negative than the measured ones. This layer's mean shift is negative from the blank and positive from the stack with no layer, so the calculation doesn't show which way it moves a threshold.", "threshold_shift_of_all_cells_V": {"mean": -0.209, "standard_error": 0.064, "cells": 125, "mean_from_the_stack_with_no_layer": 0.057}, "r2SCAN": {"vacuum_step_hafnia_less_silica_eV": -0.699, "slab_gap_eV": 3.05, "highest_filled_state_shares": {"O": 0.95, "Si": 0.0, "Hf": 0.04, "Mg": 0.0, "Ti": 0.0}, "lowest_empty_state_shares": {"O": 0.21, "Si": 0.02, "Hf": 0.03, "Mg": 0.0, "Ti": 0.74}, "threshold_shift_V": -0.308, "largest_force_left_eV_per_angstrom": 0.102, "dopants": {"Mg": {"effective_coordination_number": 4.77, "oxygen_bond_angstrom": 2.024, "share_of_its_oxygens_on_Si": 0.25, "share_of_its_oxygens_on_Hf": 0.88}, "Ti": {"effective_coordination_number": 4.3, "oxygen_bond_angstrom": 1.843, "share_of_its_oxygens_on_Si": 0.43, "share_of_its_oxygens_on_Hf": 0.52}}, "Si_O_Si_bridges": 42, "oxygens_on_one_Si": 12, "O_O_bonds": 0}, "structure_from_the_learned_potentials": {"cell_angstrom": [10.5, 10.5, 29.0], "elements": "O Si O Si O O O O O O Si O Si O O O O Si O Si O O O Si O O Si O O O O Si Si Si O O Si O Si O O O O O O O Si Si Si O Si O Si Si O Si O O O O Si O Si Si O O O O O O Si O O Hf O O Hf Hf Hf Hf O Hf O O Hf O Hf Hf Hf Hf O Hf O O O Hf O O Hf Hf O O O O O O O O O O O Hf Hf O O O O O Hf O Hf Hf O Hf Hf O O O Hf O O O O O O O Hf O O O O O O O Mg O O Ti O O Ti Ti Mg O Ti Ti O O O O O O O Ti O O", "tags": "0111001110100100101001000110011000001110001100011101000001111011111110112112122221121222211112211221122221221212112122212112111222211211111212111111111111111111111111", "positions_angstrom": [[3.092, 1.121, 7.775], [10.252, 10.012, 10.236], [5.374, 6.234, 9.873], [5.581, 1.878, 11.335], [2.183, 6.984, 5.984], [3.866, 6.94, 8.024], [2.026, 2.17, 9.815], [9.883, 8.486, 9.743], [4.298, 2.828, 10.999], [9.058, 6.115, 8.693], [1.635, 1.709, 13.903], [5.565, 9.463, 7.616], [1.804, 0.98, 8.74], [0.334, 6.16, 10.749], [3.583, 2.873, 5.961], [0.832, 9.074, 6.622], [9.283, 2.947, 10.757], [8.568, 6.41, 7.182], [1.312, 10.259, 9.756], [7.041, 9.083, 8.178], [3.903, 4.361, 8.258], [6.225, 5.259, 12.778], [1.005, 6.893, 8.295], [4.42, 4.039, 6.744], [9.868, 6.897, 6.293], [0.38, 8.098, 13.471], [7.128, 1.224, 13.746], [9.535, 0.22, 5.614], [8.294, 2.97, 8.243], [2.494, 1.713, 12.508], [5.108, 0.319, 11.328], [8.001, 0.454, 6.147], [0.483, 0.132, 6.349], [3.167, 1.306, 6.17], [6.786, 10.088, 5.409], [8.024, 4.979, 6.56], [5.571, 9.686, 12.418], [5.596, 8.198, 11.786], [7.687, 5.932, 12.607], [7.524, 7.674, 7.424], [7.779, 2.079, 5.968], [0.487, 0.898, 7.796], [6.878, 8.654, 9.705], [7.94, 7.003, 13.773], [7.997, 10.326, 7.676], [5.934, 3.531, 6.95], [3.774, 6.914, 6.38], [8.377, 2.113, 9.679], [2.667, 2.669, 11.217], [10.19, 10.108, 11.859], [7.532, 3.424, 6.892], [2.15, 6.247, 12.76], [3.947, 5.738, 9.131], [5.308, 9.598, 6.02], [4.627, 8.132, 5.668], [0.841, 7.464, 6.771], [4.285, 0.281, 5.602], [6.842, 2.046, 10.3], [7.07, 1.133, 15.376], [9.146, 0.65, 9.771], [0.025, 9.673, 13.377], [4.343, 5.45, 5.916], [10.298, 6.924, 9.419], [6.312, 7.375, 10.567], [7.645, 6.639, 11.154], [4.603, 9.647, 13.693], [1.732, 3.978, 11.525], [2.855, 5.859, 10.249], [9.256, 9.649, 14.408], [1.712, 0.873, 5.537], [1.742, 5.596, 11.362], [8.512, 2.121, 13.599], [3.666, 3.049, 21.584], [6.502, 8.112, 17.785], [4.076, 3.508, 14.106], [8.867, 8.296, 23.539], [0.958, 8.315, 18.448], [10.164, 3.044, 23.167], [2.252, 8.297, 22.066], [4.916, 3.045, 23.169], [6.387, 10.045, 21.777], [3.271, 3.713, 15.962], [9.917, 4.287, 16.427], [8.916, 6.544, 21.581], [5.867, 1.204, 17.36], [8.866, 1.298, 23.539], [10.163, 6.544, 23.167], [10.165, 10.044, 23.168], [7.5, 1.295, 22.063], [8.767, 3.031, 19.439], [2.392, 8.33, 19.966], [1.473, 3.224, 19.413], [7.431, 6.27, 17.852], [8.916, 10.044, 21.582], [3.618, 8.298, 23.542], [8.739, 2.87, 15.813], [7.591, 2.938, 17.639], [3.617, 4.801, 23.543], [2.251, 4.798, 22.067], [3.555, 6.552, 19.366], [4.76, 8.356, 18.875], [0.808, 4.795, 23.589], [3.617, 1.298, 23.542], [8.867, 4.796, 23.54], [1.138, 6.547, 21.778], [2.182, 6.71, 17.898], [8.917, 3.045, 21.581], [6.06, 8.294, 23.587], [10.214, 6.685, 17.902], [6.389, 3.044, 21.778], [10.244, 4.525, 19.453], [4.915, 10.044, 23.168], [8.753, 9.865, 19.44], [7.595, 8.198, 19.733], [6.059, 1.294, 23.59], [0.451, 2.817, 13.626], [1.138, 3.045, 21.78], [1.138, 10.047, 21.779], [7.502, 4.795, 22.064], [7.958, 1.222, 19.947], [2.25, 1.296, 22.067], [8.949, 6.367, 19.431], [10.0, 9.767, 17.849], [7.5, 8.295, 22.064], [3.524, 10.156, 19.403], [2.063, 5.319, 15.468], [7.273, 10.093, 17.82], [3.666, 10.046, 21.583], [4.914, 6.544, 23.167], [6.387, 6.544, 21.777], [3.667, 6.548, 21.583], [4.929, 5.236, 15.755], [4.945, 5.481, 18.526], [0.809, 8.295, 23.591], [2.366, 1.393, 19.922], [10.421, 2.009, 18.832], [6.21, 4.68, 17.275], [2.454, 4.896, 20.008], [7.714, 4.745, 19.94], [0.809, 1.294, 23.591], [9.776, 1.31, 16.169], [6.059, 4.794, 23.589], [4.892, 2.986, 17.072], [1.896, 3.809, 17.549], [8.645, 10.205, 16.259], [4.538, 0.12, 16.413], [1.118, 0.172, 14.002], [9.133, 7.767, 14.869], [2.672, 8.159, 15.169], [7.061, 3.992, 15.291], [1.659, 6.922, 14.403], [9.579, 3.223, 12.507], [0.713, 0.818, 17.379], [7.012, 10.294, 12.983], [4.238, 9.138, 15.402], [5.593, 4.382, 14.237], [6.089, 2.207, 12.896], [5.055, 0.81, 19.052], [8.905, 4.845, 12.784], [10.097, 8.243, 19.895], [2.117, 9.985, 17.943], [2.253, 2.054, 15.351], [0.088, 6.722, 15.484], [0.748, 5.429, 16.912], [5.454, 8.06, 16.088], [8.203, 8.225, 16.276]]}, "structure_after_r2SCAN": {"cell_angstrom": [10.5, 10.5, 29.0], "elements": "O Si O Si O O O O O O Si O Si O O O O Si O Si O O O Si O O Si O O O O Si Si Si O O Si O Si O O O O O O O Si Si Si O Si O Si Si O Si O O O O Si O Si Si O O O O O O Si O O Hf O O Hf Hf Hf Hf O Hf O O Hf O Hf Hf Hf Hf O Hf O O O Hf O O Hf Hf O O O O O O O O O O O Hf Hf O O O O O Hf O Hf Hf O Hf Hf O O O Hf O O O O O O O Hf O O O O O O O Mg O O Ti O O Ti Ti Mg O Ti Ti O O O O O O O Ti O O", "tags": "0111001110100100101001000110011000001110001100011101000001111011111110112112122221121222211112211221122221221212112122212112111222211211111212111111111111111111111111", "positions_angstrom": [[3.092, 1.121, 7.775], [10.237, 10.01, 10.215], [5.413, 6.168, 9.8], [5.47, 1.716, 11.144], [2.183, 6.984, 5.984], [3.866, 6.94, 8.024], [1.891, 2.224, 9.754], [9.888, 8.483, 9.713], [4.231, 2.702, 10.787], [9.058, 6.115, 8.693], [1.496, 1.616, 13.708], [5.565, 9.463, 7.616], [1.804, 0.98, 8.74], [0.338, 6.124, 10.728], [3.583, 2.873, 5.961], [0.832, 9.074, 6.622], [9.025, 2.962, 10.779], [8.568, 6.41, 7.182], [1.313, 10.265, 9.769], [7.041, 9.083, 8.178], [3.903, 4.361, 8.258], [6.084, 5.211, 12.763], [1.005, 6.893, 8.295], [4.42, 4.039, 6.744], [9.868, 6.897, 6.293], [0.165, 8.036, 13.373], [6.818, 1.154, 13.683], [9.535, 0.22, 5.614], [8.294, 2.97, 8.243], [2.45, 1.633, 12.386], [4.995, 0.156, 11.129], [8.001, 0.454, 6.147], [0.483, 0.132, 6.349], [3.167, 1.306, 6.17], [6.786, 10.088, 5.409], [8.024, 4.979, 6.56], [5.367, 9.583, 12.309], [5.488, 8.088, 11.714], [7.535, 5.891, 12.612], [7.524, 7.674, 7.424], [7.779, 2.079, 5.968], [0.487, 0.898, 7.796], [6.887, 8.624, 9.699], [7.672, 7.018, 13.748], [7.997, 10.326, 7.676], [5.934, 3.531, 6.95], [3.774, 6.914, 6.38], [8.3, 2.062, 9.633], [2.631, 2.646, 11.134], [10.048, 10.095, 11.826], [7.532, 3.424, 6.892], [2.088, 6.273, 12.765], [3.947, 5.738, 9.131], [5.308, 9.598, 6.02], [4.627, 8.132, 5.668], [0.841, 7.464, 6.771], [4.285, 0.281, 5.602], [6.739, 1.865, 10.118], [6.666, 1.091, 15.309], [9.168, 0.668, 9.726], [-0.144, 9.616, 13.336], [4.343, 5.45, 5.916], [10.3, 6.915, 9.418], [6.3, 7.325, 10.524], [7.608, 6.58, 11.148], [4.264, 9.565, 13.474], [1.863, 4.009, 11.52], [2.88, 5.945, 10.26], [9.095, 9.642, 14.387], [1.712, 0.873, 5.537], [1.76, 5.608, 11.35], [8.197, 2.087, 13.649], [3.112, 2.95, 21.503], [6.004, 8.092, 17.702], [3.96, 3.614, 14.124], [8.312, 8.196, 23.458], [0.442, 8.194, 18.359], [9.609, 2.945, 23.086], [1.698, 8.198, 21.985], [4.361, 2.946, 23.088], [5.833, 9.946, 21.696], [2.924, 3.698, 15.906], [9.509, 4.232, 16.287], [8.361, 6.445, 21.5], [5.391, 1.13, 17.264], [8.312, 1.198, 23.458], [9.609, 6.445, 23.086], [9.61, 9.945, 23.087], [6.946, 1.196, 21.982], [8.266, 2.916, 19.403], [1.861, 8.228, 19.878], [0.981, 3.146, 19.318], [6.912, 6.266, 17.79], [8.361, 9.944, 21.501], [3.063, 8.198, 23.461], [8.266, 2.824, 15.811], [7.132, 2.828, 17.608], [3.063, 4.702, 23.462], [1.697, 4.699, 21.986], [3.048, 6.446, 19.319], [4.241, 8.218, 18.734], [0.253, 4.696, 23.508], [3.063, 1.199, 23.46], [8.313, 4.697, 23.459], [0.584, 6.448, 21.697], [1.702, 6.592, 17.815], [8.363, 2.946, 21.5], [5.506, 8.195, 23.506], [9.716, 6.555, 17.828], [5.834, 2.945, 21.697], [9.724, 4.423, 19.388], [4.36, 9.945, 23.087], [8.242, 9.787, 19.375], [7.072, 8.144, 19.657], [5.505, 1.195, 23.509], [0.268, 2.628, 13.307], [0.584, 2.946, 21.699], [0.584, 9.948, 21.698], [6.947, 4.696, 21.982], [7.405, 1.121, 19.874], [1.696, 1.197, 21.986], [8.443, 6.272, 19.344], [9.512, 9.692, 17.809], [6.946, 8.196, 21.983], [2.979, 10.053, 19.322], [1.665, 5.236, 15.368], [6.801, 10.036, 17.724], [3.112, 9.947, 21.502], [4.36, 6.445, 23.086], [5.833, 6.445, 21.696], [3.112, 6.449, 21.502], [4.494, 5.33, 15.972], [4.462, 5.281, 18.703], [0.255, 8.196, 23.51], [1.844, 1.278, 19.817], [9.915, 1.9, 18.826], [5.755, 4.592, 17.434], [1.891, 4.82, 19.934], [7.169, 4.642, 19.806], [0.255, 1.195, 23.51], [9.354, 1.292, 16.163], [5.505, 4.695, 23.508], [4.454, 2.922, 17.074], [1.455, 3.705, 17.458], [8.231, 10.178, 16.192], [4.089, 0.137, 16.199], [1.014, 0.079, 13.911], [8.848, 7.78, 14.86], [2.358, 8.111, 15.163], [6.633, 4.052, 15.36], [1.382, 6.889, 14.355], [9.26, 3.154, 12.53], [0.221, 0.716, 17.412], [6.76, 10.176, 13.0], [3.896, 9.142, 15.211], [5.27, 4.729, 14.363], [5.881, 2.053, 12.697], [4.531, 0.642, 18.904], [8.769, 4.842, 12.878], [9.582, 8.126, 19.809], [1.627, 9.853, 17.839], [2.048, 2.088, 15.131], [-0.198, 6.758, 15.473], [0.339, 5.362, 16.813], [5.133, 8.103, 15.908], [7.852, 8.2, 16.211]]}, "run_times": ["melt and quench of 2 cells with the learned potential PET-MAD, 64 runs (166 atoms): 2,293 to 5,733 s each on 4 vCPUs (AMD EPYC, Intel Xeon).", "r²SCAN relaxation, 127 runs (166 atoms): 90 to 1,188 s each on 16 vCPUs (AMD EPYC, Intel Xeon).", "HSE06 single point, 4 runs (166 atoms): 429 to 590 s each on 16 vCPUs (AMD EPYC)."]}